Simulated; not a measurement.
{"formula": "K2MgBe2Se4", "space_group": "C2/m", "property": "refractive index and optical absorption", "method": {"name": "r²SCAN by independent particles, moved to HSE06's gap, without excitons, local fields, phonons or spin–orbit coupling", "program": "dft", "known_error": "In our tests on 54 crystals with direct gaps over 1.2 eV, it missed the refractive index measured below the gap by 3% on average, while Abbe numbers were about a quarter too high, and absorption near the edge was often only half the measured."}, "notes": ["The onsets share the error of HSE06's gap. In our tests on 150 semiconductors to which it gave 1 to 4 eV, HSE06 missed the measured gap by 0.3 eV on average, and was up to about 1 eV too narrow in ionic ones.", "The remaining notes are on the crystal's structure and ground state.", "The gap in r²SCAN is typically 20 to 30% too narrow, by our tests."], "structure": {"cell": {"a": 14.907, "b": 3.819, "c": 7.64, "beta": 109.24}, "sites": [["K", "4i", 0.125, 0, 0.5353], ["Mg", "2a", 0, 0, 0], ["Be", "4i", 0.3251, 0, 0.0233], ["Se", "4i", 0.208, 0, 0.1618], ["Se", "4i", 0.4704, 0, 0.2185]], "relaxed_in": "r²SCAN", "starting_structure": "a calculated one from the Alexandria database"}, "values": {"refractive_index_at_long_wavelengths": 2.16, "electronic_permittivity": 4.67, "refractive_index_at_589_nm": 2.24, "refractive_index_at_589_nm_by_polarisation": {"nearly perpendicular to the ab plane": 2.21, "along b": 2.25, "at 6° from a": 2.27}, "birefringence_at_long_wavelengths": 0.054, "birefringence_at_589_nm": 0.063, "abbe_number": 20, "onset_of_direct_absorption_at_1_per_μm_eV": 3.84, "onset_above_band_gap_eV": 0.21, "onset_of_direct_absorption_at_10_per_μm_eV": 4.71, "direct_absorption_at_589_nm_per_μm": 0, "efficiency_of_an_ideal_solar_cell_0.5_μm_thick_by_direct_absorption_percent": 0.2}, "ground_state": {"method": "r²SCAN", "program": "dft", "energy_above_hull_meV_per_atom": 16, "magnetic_order": "none"}, "notes_on_the_results": {"notes": ["Every transition is moved up by 0.31 eV, which makes the least direct gap 3.62 eV, as in HSE06. That is also its band gap.", "The transition across r²SCAN's least direct gap, at Γ, is forbidden or nearly so: its Kane energy 2|p|²/m is under 0.01 eV. The first transition at that point whose mean Kane energy is 1 eV or more lies 0.14 eV higher.", "Some polarisation reaches 1 per μm at 3.78 eV, and at 4.15 eV all of them do, a spread of 0.38 eV. The first polarisation lies along b and the last at 50° from a, 90° apart.", "Up to 11 eV, the mean ε₂, smoothed by 0.1 eV, has a peak of 10 at 6.4 eV."]}, "run_times": {"this_property": ["HSE06 single point with band energies (9 atoms, 36 k-points, bands at 3 k-points): 14 s on 16 vCPUs (Intel Xeon).", "r²SCAN single point with independent-particle optics (9 atoms, 96 k-points, 48-point k-mesh for the optics, 87 bands, k·p interpolation between the k-points): 71 s on 4 vCPUs (Intel Xeon).", "r²SCAN single point with independent-particle optics (9 atoms, 96 k-points, 1 k-point for the optics, 18 empty bands): 26 s on 4 vCPUs (Intel Xeon).", "Together these used 10 vCPU-minutes."]}}